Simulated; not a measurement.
{"formula": "CsTc2F11", "space_group": "Ibam", "property": "a calculation that gave no result", "of": {"calculation": "magnetocrystalline anisotropy", "settings": {"functional": "r2SCAN", "self-consistent": false}}, "method": {"name": "magnetocrystalline anisotropy, for the crystal as relaxed in r²SCAN", "program": "dft"}, "notes": ["The remaining notes are on the crystal's structure and ground state.", "r²SCAN can choose the wrong magnetic order, or give one to a crystal that really has none."], "caution": "The crystal's structure or ground state is in some doubt; see the notes after the results.", "structure": {"cell": {"a": 9.274, "b": 10.35, "c": 10.736}, "sites": [["Cs", "4a", 0, 0, 0.25], ["Tc", "8j", 0.094, 0.3254, 0], ["F", "4d", 0.5, 0, 0], ["F", "8j", 0.3274, 0.6587, 0], ["F", "16k", -0.0335, 0.2744, 0.1225], ["F", "16k", 0.2203, 0.3842, 0.121]], "relaxed_in": "r²SCAN", "starting_structure": "a calculated one from the Alexandria database"}, "ground_state": {"method": "r²SCAN", "program": "dft", "energy_above_hull_meV_per_atom": 0, "magnetic_order": "antiferromagnetic"}, "notes_on_the_results": {"notes": ["The anisotropy is not settled, since the spins' response to spin–orbit coupling could not be solved in second variation. Self-consistent runs, which don't need that response, weren't made.", "The remaining notes are on the crystal's structure and ground state.", "The crystal's relaxation moved far from the starting structure.", "Without a U, the gap in r²SCAN of a compound with moments on an open d shell can be several times too narrow."]}, "run_times": {"this_calculation": ["r²SCAN single point with force-theorem magnetic anisotropy, stopped by an error (28 atoms, 3×3×3 k-mesh, spin-polarised): 2.1 min on 16 vCPUs (Intel Xeon).", "r²SCAN single point (28 atoms, 3×3×3 k-mesh, spin-polarised): 2.3 min on 4 vCPUs (Intel Xeon).", "pymatgen, Ewald sums of magnetic dipoles: 1 s on 4 vCPUs (AMD EPYC).", "Together these used 44 vCPU-minutes."]}}